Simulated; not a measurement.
{"formula": "Cs2Dy2Se3S", "space_group": "P3m1", "property": "Bader charges", "method": {"name": "r²SCAN+rVV10, with Bader's analysis of the density", "program": "our DFT code", "known_error": "In our tests on ten compounds of lanthanides with 4f in the core, our DFT code's charge on the lanthanide was 0.03 to 0.08 e higher than VASP's, and no other element's differed by more."}, "notes": ["A Bader charge is not an oxidation state: in a salt it's usually smaller, and in an alloy it also counts how the atoms share the space.", "Our own script averages the atoms' charges, and gives any maximum of the density on a bond between two like atoms of a non-metal or metalloid to those atoms.", "The remaining notes are on the crystal's structure and ground state.", "Dy is calculated as trivalent, with its 4f electrons held in the core, so their moment and levels are left out. Its PAW file is pslibrary's, regenerated with an added f projector that was set by agreement with VASP.", "The gap in r²SCAN+rVV10 is usually too narrow, but the 4f levels that are left out, above all Pr's and Tb's, can really lie inside a wide gap, and make the real one narrower still."], "structure": {"cell": {"a": 4.161, "c": 16.454}, "sites": [["Cs", "1a", 0, 0, 0], ["Cs", "1b", "1/3", "2/3", 0.4929], ["Dy", "1c", "2/3", "1/3", 0.2392], ["Dy", "1c", "2/3", "1/3", 0.7466], ["Se", "1a", 0, 0, 0.335], ["Se", "1a", 0, 0, 0.6515], ["Se", "1b", "1/3", "2/3", 0.842], ["S", "1b", "1/3", "2/3", 0.1534]], "relaxed_in": "r²SCAN+rVV10", "starting_structure": "a calculated one from the Open Quantum Materials Database"}, "values": {"mean_charges_e": {"Cs": 0.77, "Dy": 1.92, "Se": -1.33, "S": -1.39}, "mean_basin_volumes_Å3": {"Cs": 36.0, "Dy": 16.5, "Se": 36.2, "S": 32.9}}, "ground_state": {"method": "r²SCAN+rVV10", "program": "our DFT code", "energy_above_hull_meV_per_atom": 4, "magnetic_order_without_4f_moments": "none"}, "run_times": {"this_property": ["Our DFT code, r²SCAN+rVV10 single point with Bader charges (8 atoms, 225 k-points): 18 s on 4 vCPUs (AMD EPYC)."]}}